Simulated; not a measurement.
{"formula": "LiAgSnCl4", "space_group": "Imma", "property": "Bader charges", "method": {"name": "r²SCAN+rVV10, with Bader's analysis of the density", "program": "our DFT code", "known_error": "In our tests on over 100 crystals, our DFT code's and VASP's mean charges of an element differed by 0.01 e in the median, and by about 0.3 e at most, in perchlorates, where our DFT code's match a calculation with all the electrons."}, "notes": ["A Bader charge is not an oxidation state: in a salt it's usually smaller, and in an alloy it also counts how the atoms share the space.", "Our own script averages the atoms' charges, and gives any maximum of the density on a bond between two like atoms of a non-metal or metalloid to those atoms.", "The values leave out spin–orbit coupling.", "The remaining notes are on the crystal's structure and ground state.", "r²SCAN+rVV10 puts Cu's and Ag's filled d levels too high, so such a compound's gap is typically 1 to 2 eV too narrow, and can close."], "values": {"mean_charges_e": {"Li": 0.91, "Ag": 0.62, "Sn": 1.34, "Cl": -0.72}, "mean_basin_volumes_Å3": {"Li": 3.8, "Ag": 19.4, "Sn": 21.5, "Cl": 31.8}}, "structure": {"cell": {"a": 7.73, "b": 8.05, "c": 11.094}, "sites": [["Li", "4e", 0, 0.25, 0.6401], ["Ag", "4c", 0.25, 0.25, 0.25], ["Sn", "4a", 0, 0, 0], ["Cl", "8h", 0, 0.0076, 0.254], ["Cl", "8i", 0.2404, 0.25, 0.5034]], "relaxed_in": "r²SCAN+rVV10", "starting_structure": "a calculated one from the Alexandria database"}, "ground_state": {"method": "r²SCAN+rVV10", "program": "our DFT code", "energy_above_hull_meV_per_atom": 63, "magnetic_order": "none"}, "run_times": {"this_property": ["Our DFT code, r²SCAN+rVV10 single point with Bader charges (14 atoms, 5×5×5 k-mesh): 43 s on 4 vCPUs (Intel Xeon)."]}}